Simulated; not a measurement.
{"formula": "Y2TiIr3Si4", "space_group": "P-4m2", "property": "electric field gradients and quadrupole couplings", "method": {"name": "r²SCAN", "program": "dft", "known_error": "These runs use's own PAW data, which differ from the ground state's."}, "notes": ["The gradients are for atoms at rest. Vzz is the tensor's principal value of largest size. A coupling is the size of eQVzz/h, for the isotope's tabulated quadrupole moment Q (Stone, IAEA, INDC(NDS)-0833, 2021). A site's number counts its element's sites in the structure's order.", "Spin–orbit coupling is left out, which can move the gradients at and beside Ir. In our tests it moved some heavy elements' by next to nothing, and Bi's in Bi₂Se₃ by over half."], "caution": "Some of these results are doubtful; see the notes after them.", "values": {"sites": {"Y": {"Vzz_1e21_V_per_m2": 3.13, "asymmetry": 0.23}, "Ti": {"Vzz_1e21_V_per_m2": 2.0, "asymmetry": 0.0, "isotope": "49Ti", "quadrupole_coupling_size_MHz": 11.9, "highest_NQR_line_MHz": 2.55}, "Ir1": {"Vzz_1e21_V_per_m2": 13.5, "asymmetry": 0.0, "Vzz_axis": "along c", "isotope": "191Ir", "quadrupole_coupling_size_MHz": 267, "highest_NQR_line_MHz": 134}, "Ir2": {"Vzz_1e21_V_per_m2": -8.46, "asymmetry": 0.27, "Vzz_axis": "along c (towards a neighbouring Si)", "isotope": "191Ir", "quadrupole_coupling_size_MHz": 167, "highest_NQR_line_MHz": 84.4}, "Si1": {"Vzz_1e21_V_per_m2": -1.56, "asymmetry": 0.0}, "Si2": {"Vzz_1e21_V_per_m2": -1.81, "asymmetry": 0.0}, "Si3": {"Vzz_1e21_V_per_m2": 2.28, "asymmetry": 0.21}}}, "structure": {"cell": {"a": 4.044, "c": 10.432}, "sites": [["Y", "2g", 0, 0.5, 0.2549], ["Ti", "1a", 0, 0, 0], ["Ir", "1b", 0.5, 0.5, 0], ["Ir", "2g", 0, 0.5, 0.6236], ["Si", "1c", 0.5, 0.5, 0.5], ["Si", "1d", 0, 0, 0.5], ["Si", "2g", 0, 0.5, 0.8535]], "relaxed_in": "r²SCAN", "starting_structure": "a calculated one from the Alexandria database"}, "ground_state": {"method": "r²SCAN", "program": "dft", "energy_above_hull_meV_per_atom": 69, "magnetic_order": "none"}, "notes_on_the_results": {"notes": ["By Löwdin's projections in the DFT code, Ir1's d orbitals hold 8.03 electrons, and dxy + dx²−y² − (dxz + dyz)/2 − dz² is +0.04, with z along the axis of Vzz; Ir2's d orbitals hold 8.18 electrons, and dxy + dx²−y² − (dxz + dyz)/2 − dz² is +0.01, with z along the axis of Vzz. These counts move charge from anions to cations, so they compare only between sites with like neighbours, and to about 0.03 electron. A positive imbalance makes Vzz more positive, but uneven p orbitals, which aren't counted, often outweigh it.", "The gradient at Ir1 and Ir2 is less sure than the known error says.", "At Y, Ti, Si1, Si2 and Si3, a coarser mesh of k-points may change the gradient by up to a quarter, or by 0.04 × 10²¹ V/m² where it is small."]}, "run_times": {"this_property": ["r²SCAN single point with electric field gradients (10 atoms, 2,312 k-points): 2.5 min on 4 vCPUs (Intel Xeon).", "r²SCAN single point with electric field gradients on a coarser k-mesh as a check (10 atoms, 1,152 k-points): 35 s on 4 vCPUs (Intel Xeon).", "r²SCAN single point (10 atoms, 576 k-points): 39 s on 4 vCPUs (AMD EPYC).", "Together these used 15 vCPU-minutes."]}}